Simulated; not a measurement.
{"formula": "Zr3RhIr2Ga3", "space_group": "P-62m", "property": "electric field gradients and quadrupole couplings", "method": {"name": "r²SCAN", "program": "dft", "known_error": "These runs use's own PAW data, which differ from the ground state's."}, "notes": ["The gradients are for atoms at rest. Vzz is the tensor's principal value of largest size. A coupling is the size of eQVzz/h, for the isotope's tabulated quadrupole moment Q (Stone, IAEA, INDC(NDS)-0833, 2021).", "Spin–orbit coupling is left out, which can move the gradients at and beside Ir. In our tests it moved some heavy elements' by next to nothing, and Bi's in Bi₂Se₃ by over half."], "caution": "Some of these results are doubtful; see the notes after them.", "values": {"sites": {"Zr": {"Vzz_1e21_V_per_m2": 4.74, "asymmetry": 0.28, "isotope": "91Zr", "quadrupole_coupling_size_MHz": 20.2, "highest_NQR_line_MHz": 5.97}, "Rh": {"Vzz_1e21_V_per_m2": 9.77, "asymmetry": 0.0}, "Ir": {"Vzz_1e21_V_per_m2": 41.1, "asymmetry": 0.0, "Vzz_axis": "along c", "isotope": "191Ir", "quadrupole_coupling_size_MHz": 810, "highest_NQR_line_MHz": 405}, "Ga": {"Vzz_1e21_V_per_m2": 3.41, "asymmetry": 0.13, "isotope": "69Ga", "quadrupole_coupling_size_MHz": 14.1, "highest_NQR_line_MHz": 7.08}}}, "structure": {"cell": {"a": 7.226, "c": 3.395}, "sites": [["Zr", "3f", 0.3983, 0, 0], ["Rh", "1a", 0, 0, 0], ["Ir", "2d", "1/3", "2/3", 0.5], ["Ga", "3g", 0.733, 0, 0.5]], "relaxed_in": "r²SCAN", "starting_structure": "a calculated one from the Open Quantum Materials Database"}, "ground_state": {"method": "r²SCAN", "program": "dft", "energy_above_hull_meV_per_atom": 0, "magnetic_order": "none"}, "notes_on_the_results": {"notes": ["By Löwdin's projections in the DFT code, Ir's d orbitals hold 8.01 electrons, and dxy + dx²−y² − (dxz + dyz)/2 − dz² is +0.01, with z along the axis of Vzz. These counts move charge from anions to cations, so they compare only between sites with like neighbours, and to about 0.03 electron. A positive imbalance makes Vzz more positive, but uneven p orbitals, which aren't counted, often outweigh it.", "The gradient at Ir is less sure than the known error says.", "At Zr, Rh and Ga, a coarser mesh of k-points may change the gradient by up to a quarter, or by 0.04 × 10²¹ V/m² where it is small."]}, "run_times": {"this_property": ["r²SCAN single point with electric field gradients (9 atoms, 3,456 k-points): 68 s on 4 vCPUs (Intel Xeon).", "r²SCAN single point with electric field gradients on a coarser k-mesh as a check (9 atoms, 1,539 k-points): 65 s on 4 vCPUs (Intel Xeon).", "r²SCAN single point (9 atoms, 720 k-points): 36 s on 4 vCPUs (AMD EPYC).", "Together these used 11 vCPU-minutes."]}}